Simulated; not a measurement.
{"formula": "Pd9SnSb2", "space_group": "P4/mmm", "property": "electric field gradients and quadrupole couplings", "method": {"name": "r²SCAN", "program": "our DFT code", "known_error": "In our tests on 74 crystals, 83 quadrupole couplings of various elements lay typically 10% from the measured ones, and within 25% four times in five, though small ones can be far off."}, "notes": ["The gradients are for atoms at rest. Vzz is the tensor's principal value of largest size. A coupling is the size of eQVzz/h, for the isotope's tabulated quadrupole moment Q (Stone, IAEA, INDC(NDS)-0833, 2021). A site's number counts its element's sites in the structure's order.", "Spin–orbit coupling is left out, which can move the gradients at and beside Sn and Sb. In our tests it moved some heavy elements' by next to nothing, and Bi's in Bi₂Se₃ by over half."], "caution": "Some of these results are doubtful; see the notes after them.", "structure": {"cell": {"a": 4.018, "c": 12.024}, "sites": [["Pd", "1a", 0, 0, 0], ["Pd", "2e", 0, 0.5, 0.5], ["Pd", "2g", 0, 0, 0.3341], ["Pd", "4i", 0, 0.5, 0.1662], ["Sn", "1c", 0.5, 0.5, 0], ["Sb", "2h", 0.5, 0.5, 0.3322]], "relaxed_in": "r²SCAN", "starting_structure": "a calculated one from the Alexandria database"}, "values": {"sites": {"Pd1": {"Vzz_1e21_V_per_m2": -8.26, "asymmetry": 0.0, "isotope": "105Pd", "quadrupole_coupling_size_MHz": 132, "highest_NQR_line_MHz": 39.6}, "Pd2": {"Vzz_1e21_V_per_m2": -9.02, "asymmetry": 0.06, "isotope": "105Pd", "quadrupole_coupling_size_MHz": 144, "highest_NQR_line_MHz": 43.1}, "Pd3": {"Vzz_1e21_V_per_m2": -8.7, "asymmetry": 0.0, "isotope": "105Pd", "quadrupole_coupling_size_MHz": 139, "highest_NQR_line_MHz": 41.7}, "Pd4": {"Vzz_1e21_V_per_m2": -8.72, "asymmetry": 0.05, "isotope": "105Pd", "quadrupole_coupling_size_MHz": 139, "highest_NQR_line_MHz": 41.7}, "Sn": {"Vzz_1e21_V_per_m2": -1.0, "asymmetry": 0.0}, "Sb": {"Vzz_1e21_V_per_m2": 1.52, "asymmetry": 0.0, "Vzz_axis": "along c", "isotope": "121Sb", "quadrupole_coupling_size_MHz": 20.0, "highest_NQR_line_MHz": 5.99}}}, "ground_state": {"method": "r²SCAN", "program": "our DFT code", "energy_above_hull_meV_per_atom": 48, "magnetic_order": "none"}, "notes_on_the_results": {"notes": ["At Sb, a coarser mesh of k-points changes the gradient by 18%.", "By Löwdin's projections, Sb's p orbital along the axis of Vzz holds 1.03 electrons, and the two across it 1.05 each on average. These counts move charge from anions to cations, so they compare only between sites with like neighbours, and to about 0.03 electron. In our tests an imbalance of under 0.2 electron followed the gradient poorly.", "The gradient at Pd1, Pd2, Pd3 and Pd4 is what is left of large parts that cancel. In our repeats of gradients over 0.3 × 10²¹ V/m² that passed our other checks, our DFT code's and VASP's sizes differed by over a quarter at 3 of 36 sites of Pd and 12 of 55 of Pt.", "At Pd1, Pd2, Pd3, Pd4 and Sn, a coarser mesh of k-points may change the gradient by up to a quarter, or by 0.04 × 10²¹ V/m² where it is small."]}, "run_times": {"this_property": ["Our DFT code, r²SCAN single point with electric field gradients (12 atoms, 968 k-points): 16 s on 16 vCPUs (Intel Xeon).", "Our DFT code, r²SCAN single point with electric field gradients (12 atoms, 432 k-points): 20 s on 4 vCPUs (AMD EPYC).", "Our DFT code, r²SCAN single point (12 atoms, 432 k-points): 21 s on 4 vCPUs (AMD EPYC).", "Together these used 7.0 vCPU-minutes."]}}